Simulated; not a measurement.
{"formula": "Gd4TiO4Se4", "space_group": "C2/m", "property": "altermagnetism and spin splitting", "method": {"name": "r²SCAN", "program": "dft", "known_error": "Its classing of a given order agreed with a second analysis for all 137 antiferromagnets in our tests, so it is as sure as the calculated order and structure."}, "notes": ["These values belong to the calculated collinear order, which may well not be the real one, and another order would have others.", "The remaining notes are on the crystal's structure and ground state.", "r²SCAN can choose the wrong magnetic order, or give one to a crystal that really has none."], "caution": "The crystal's structure or ground state is in some doubt; see the notes after the results.", "values": {"is_altermagnet": false, "largest_spin_moment_within_a_sphere_μB": 6.85}, "structure": {"cell": {"a": 15.881, "b": 3.761, "c": 9.699, "beta": 117.85}, "sites": [["Gd", "4i", 0.2233, 0, 0.3258], ["Gd", "4i", 0.475, 0, 0.6689], ["Ti", "2a", 0, 0, 0], ["O", "4i", 0.0517, 0, 0.2204], ["O", "4i", 0.3172, 0, 0.5901], ["Se", "4i", 0.116, 0, 0.6322], ["Se", "4i", 0.3793, 0, 0.984]], "relaxed_in": "r²SCAN", "starting_structure": "a measured one from the Crystallography Open Database"}, "ground_state": {"method": "r²SCAN", "program": "dft", "energy_above_hull_meV_per_atom": 0, "magnetic_order": "antiferromagnetic", "kind_of_order_is_decided_in_this_method": false}, "notes_on_the_results": {"notes": ["In the calculated order, spins are opposed in half of the Gd1–Gd1 pairs at 3.61 Å and in half of the Gd1–Gd2 pairs at 3.69 Å. An element's sites are numbered as they come in the structure. The real crystal's pattern can be another.", "It isn't an altermagnet, since a translation takes one spin's atoms to the other's, which makes the two spins' bands the same at every k-point. None of the orders that were searched is one.", "The remaining notes are on the crystal's structure and ground state.", "The magnetic order is undecided, since the lowest states are too close to rank with confidence.", "At its size, the gap in r²SCAN is typically 20 to 40% too narrow, by our tests, and can be under half the real one."]}}